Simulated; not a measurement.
{"formula": "Cs2SnI4Br2", "space_group": "C2/m", "property": "electric field gradients and quadrupole couplings", "method": {"name": "r²SCAN+rVV10", "program": "dft", "known_error": "In our tests on 74 crystals, 83 quadrupole couplings of various elements lay typically 10% from the measured ones, and within 25% four times in five, though small ones can be far off."}, "notes": ["The gradients are for atoms at rest. Vzz is the tensor's principal value of largest size. A coupling is the size of eQVzz/h, for the isotope's tabulated quadrupole moment Q (Stone, IAEA, INDC(NDS)-0833, 2021).", "Spin–orbit coupling is left out, which can move the gradients at and beside Sn and I. In our tests it moved some heavy elements' by next to nothing, and Bi's in Bi₂Se₃ by over half."], "caution": "Some of these results are doubtful; see the notes after them.", "values": {"sites": {"Cs": {"Vzz_1e21_V_per_m2": -0.47, "asymmetry": 0.83, "isotope": "133Cs", "quadrupole_coupling_size_MHz": 0.039, "highest_NQR_line_MHz": 0.008}, "Sn": {"Vzz_1e21_V_per_m2": 1.12, "asymmetry": 0.07}, "I": {"Vzz_1e21_V_per_m2": 56.1, "asymmetry": 0.0, "isotope": "127I", "quadrupole_coupling_size_MHz": 934, "highest_NQR_line_MHz": 280}, "Br": {"Vzz_1e21_V_per_m2": 36.6, "asymmetry": 0.01, "Vzz_axis": "towards a neighbouring Sn", "isotope": "79Br", "quadrupole_coupling_size_MHz": 273, "highest_NQR_line_MHz": 137}}}, "structure": {"cell": {"a": 13.805, "b": 8.098, "c": 8.124, "beta": 126.07}, "sites": [["Cs", "4i", 0.2497, 0, 0.7597], ["Sn", "2a", 0, 0, 0], ["I", "8j", 0.0076, 0.2497, 0.2567], ["Br", "4i", 0.2372, 0, 0.2238]], "relaxed_in": "r²SCAN+rVV10", "starting_structure": "a calculated one from the Alexandria database"}, "ground_state": {"method": "r²SCAN+rVV10", "program": "dft", "energy_above_hull_meV_per_atom": 9, "magnetic_order": "none"}, "notes_on_the_results": {"notes": ["By Löwdin's projections, Br's p orbital along the axis of Vzz holds 1.57 electrons, and the two across it 1.90 each on average. These counts move charge from anions to cations, so they compare only between sites with like neighbours, and to about 0.03 electron. In our tests such counts followed large changes of a gradient, but not always those of about 10%.", "Where the asymmetry is near 1, Vzz's sign and axis say little.", "The remaining notes are on the crystal's structure and ground state.", "In r²SCAN+rVV10, a gap as narrow as this crystal's is often half the real one, or less."]}, "run_times": {"this_property": ["r²SCAN+rVV10 single point with electric field gradients (9 atoms, 5×5×5 k-mesh): 19 s on 16 vCPUs (Intel Xeon).", "r²SCAN+rVV10 single point (9 atoms, 5×5×5 k-mesh): 15 s on 16 vCPUs (Intel Xeon).", "Together these used 9.1 vCPU-minutes."]}}